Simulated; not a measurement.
{"material": "amorphous SiO₂/largely crystalline HfO₂ with an oxide layer of 75% V and 25% Tc", "family": "dipole layers between amorphous silica and largely crystalline hafnia", "design": {"dopant": "Tc", "codopant": "V", "share": 75}, "added_cations_1e14_per_cm2": {"Tc": 1.81, "V": 5.44}, "method": "Learned potentials made this structure. NEP89 quenched the two films, and PET-MAD relaxed them, and then, with every mass set to 25 u, melted the middle of the stack at 5000 K, held it at 3200 K for 4.5 ps, cooled it to 1400 K in 9 ps and then to 100 K, and relaxed it. r²SCAN at 500 eV (PAW, Γ point, dipole correction) then relaxed it for up to 12 steps, towards 0.12 eV/Å. Atoms tagged 0 stayed where the potentials put them, and those tagged 2 moved as one body. The undoped stacks' and crystalline oxides' values were calculated beforehand in the DFT code, with the same PAW files. A threshold shift is the vacuum step of a blank, which is the same stack with a layer of HfO₂, less this stack's. In trials with Tc alone, no chain of bonds joined the silica to the hafnia in 8 of 11 cells. The shift of such a cell is that of two separate faces with the oxide between them, and not of a bonded gate stack.", "check_against_measurements": "This method missed its check: for six elements, differences between mean shifts were 0.32 V off, where 0.25 was allowed and predicting no change gives 0.44. That supports a large change's direction, and not its size. The other quantities are unchecked. No measured shift was compared for Tc. No measured shift was compared for V.", "limits": "There is no silicon channel, gate metal or fixed charge, and the layer was put at the interface by hand. The potentials have no explicit long-range electrostatics. PET-MAD's energies favour large dipoles more than r²SCAN's do, so it probably exaggerates differences between layers. The slab's free faces can set its gap. The melt's height is fixed by an assumed volume for each oxide, which the added thickness mostly repeats.", "note": "This is one small glass. Its step scatters from glass to glass by 0.6 to 1.2 V, depending on the layer, so only the mean of many is a prediction. A state's shares are as the DFT code divides it among the atoms, and another division would give other shares.", "zero_of_the_shifts": "The blank only adds HfO₂ to HfO₂, which should shift nothing, yet its vacuum step lies 0.26 ± 0.05 V from that of the stack with no layer, for an unknown cause. So the zero of these shifts is unsure by about that much, and those from the blank were mostly more negative than the measured ones. This layer's mean shift is negative from the blank and positive from the stack with no layer, so the calculation doesn't show which way it moves a threshold.", "r2SCAN": {"vacuum_step_hafnia_less_silica_eV": 0.626, "slab_gap_eV": 0.825, "highest_filled_state_shares": {"O": 0.96, "Si": 0.0, "Hf": 0.04, "Tc": 0.0, "V": 0.0}, "lowest_empty_state_shares": {"O": 0.5, "Si": 0.01, "Hf": 0.0, "Tc": 0.47, "V": 0.01}, "threshold_shift_V": -2.219, "largest_force_left_eV_per_angstrom": 0.073, "dopants": {"Tc": {"effective_coordination_number": 3.8, "oxygen_bond_angstrom": 1.704, "share_of_its_oxygens_on_Si": 0.25, "share_of_its_oxygens_on_Hf": 0.12}, "V": {"effective_coordination_number": 3.92, "oxygen_bond_angstrom": 1.732, "share_of_its_oxygens_on_Si": 0.14, "share_of_its_oxygens_on_Hf": 0.73}}, "Si_O_Si_bridges": 45, "oxygens_on_one_Si": 6, "O_O_bonds": 0}, "structure_from_the_learned_potentials": {"cell_angstrom": [10.5, 10.5, 31.0], "elements": "O O O Si O O Si O O Si Si Si O O Si Si O Si O Si O Si Si Si O O Si O Si O O O Si Si O O Si O O Si O O Si O O O O O O O O O O Si O Si Si O O Si O O O O O O O O Si O O O O O O O Hf Hf Hf Hf Hf Hf O Hf O Hf O O O O Hf O Hf O O O Hf O O Hf O O O O O O Hf Hf O O O O Hf Hf O O O O O O O O O O Hf O O O O O Hf Hf Hf Hf O Hf O Hf O O O O O Hf O O O Tc O O O V O V V O V O O O O O O O V O O V O O O O O Tc", "tags": "100100001000001110111101111100100010100001000010111100110001100001110101211222212111111212221122221122111111212121212111212221212211222212121221111111111111111111111111111111", "positions_angstrom": [[1.58, 10.102, 13.028], [1.394, 6.51, 7.643], [8.62, 4.161, 5.386], [0.43, 6.691, 11.218], [8.257, 10.079, 8.926], [5.277, 7.773, 5.858], [3.845, 8.242, 6.426], [9.301, 0.424, 6.824], [4.907, 8.331, 10.382], [4.896, 7.31, 9.136], [1.675, 0.043, 9.012], [8.517, 4.153, 8.514], [9.757, 8.275, 7.557], [2.667, 0.768, 7.975], [8.308, 10.446, 10.558], [6.885, 2.528, 11.244], [5.633, 2.003, 12.148], [6.628, 7.547, 6.712], [5.282, 5.855, 9.976], [3.131, 0.071, 13.08], [4.032, 2.142, 10.148], [8.31, 6.598, 12.843], [4.367, 3.67, 6.429], [5.522, 9.132, 11.649], [9.759, 9.944, 11.185], [9.742, 6.201, 12.192], [6.754, 5.447, 10.642], [1.059, 8.088, 11.707], [2.022, 5.938, 6.261], [6.277, 7.185, 8.279], [6.943, 9.773, 11.174], [3.202, 4.806, 6.294], [3.911, 0.792, 6.964], [8.727, 9.536, 7.475], [6.551, 2.514, 9.649], [3.847, 7.892, 8.03], [0.824, 9.676, 11.634], [3.892, 2.138, 6.006], [4.679, 3.568, 8.018], [0.535, 7.675, 8.364], [0.061, 2.708, 6.555], [6.746, 4.115, 11.589], [7.195, 4.681, 6.056], [7.486, 8.92, 6.644], [1.434, 8.998, 8.608], [0.747, 5.16, 5.544], [9.527, 9.721, 16.687], [3.81, 9.864, 6.183], [10.463, 6.976, 9.707], [8.167, 1.494, 11.191], [5.808, 8.517, 13.15], [3.15, 1.654, 12.809], [7.202, 4.192, 7.594], [10.064, 4.243, 6.206], [7.219, 6.661, 11.621], [2.001, 4.408, 12.348], [5.148, 2.332, 8.947], [7.341, 6.294, 5.995], [0.371, 0.977, 8.81], [4.1, 2.437, 11.753], [1.835, 10.471, 10.611], [2.702, 7.331, 5.671], [9.688, 4.899, 7.657], [8.979, 2.593, 8.631], [5.714, 4.137, 5.578], [1.588, 5.561, 11.298], [3.503, 3.939, 11.964], [8.092, 5.075, 9.758], [9.943, 1.676, 7.679], [6.216, 2.593, 18.258], [5.21, 1.019, 7.96], [4.218, 10.023, 12.028], [9.976, 0.942, 25.614], [4.48, 8.679, 16.858], [10.084, 9.538, 22.058], [1.227, 3.335, 23.598], [2.98, 4.752, 24.079], [1.227, 2.09, 25.186], [8.233, 7.334, 25.189], [8.001, 5.828, 16.105], [6.479, 4.753, 24.079], [8.744, 2.495, 21.555], [5.017, 10.186, 19.87], [0.242, 9.602, 18.336], [3.08, 7.576, 21.331], [9.267, 6.811, 19.339], [2.543, 5.648, 19.137], [8.238, 8.584, 23.606], [1.066, 4.141, 17.024], [1.229, 5.863, 23.799], [9.98, 9.998, 24.092], [1.231, 8.584, 23.606], [1.565, 1.313, 20.501], [7.347, 10.348, 15.001], [9.983, 8.63, 25.568], [2.978, 8.632, 25.562], [8.228, 2.087, 25.184], [2.977, 3.385, 25.554], [6.425, 9.591, 22.039], [6.421, 1.01, 19.662], [9.978, 3.383, 25.559], [4.728, 0.614, 23.795], [5.444, 7.268, 20.472], [3.648, 10.197, 14.592], [6.328, 4.991, 21.991], [6.366, 2.356, 21.207], [4.534, 8.97, 21.395], [8.296, 9.141, 21.402], [4.73, 5.867, 23.791], [7.851, 5.704, 14.073], [6.476, 3.384, 25.55], [10.469, 5.165, 18.946], [2.977, 10.0, 24.088], [1.384, 8.471, 21.508], [2.983, 6.19, 25.607], [8.109, 0.544, 20.64], [8.231, 0.61, 23.8], [2.947, 4.618, 21.894], [2.879, 10.06, 21.997], [9.917, 4.326, 21.892], [2.978, 0.944, 25.61], [7.254, 0.119, 17.892], [1.226, 0.612, 23.801], [4.726, 3.34, 23.595], [6.478, 10.001, 24.087], [10.476, 1.616, 21.614], [6.48, 6.19, 25.606], [0.361, 6.803, 20.902], [8.234, 3.335, 23.598], [8.231, 5.863, 23.795], [10.093, 3.036, 18.28], [4.645, 3.478, 21.349], [4.727, 2.09, 25.18], [4.732, 7.336, 25.185], [9.979, 6.188, 25.611], [9.98, 4.75, 24.083], [1.49, 9.779, 19.921], [1.23, 7.335, 25.19], [0.412, 1.135, 18.614], [6.481, 8.632, 25.559], [9.293, 8.865, 19.519], [4.73, 8.589, 23.603], [6.476, 0.944, 25.608], [1.124, 4.864, 20.994], [4.103, 0.848, 17.171], [6.175, 5.118, 16.96], [9.018, 1.794, 16.742], [3.537, 9.976, 16.405], [0.85, 3.194, 12.194], [8.42, 4.18, 17.295], [1.109, 3.21, 19.805], [8.255, 0.324, 16.571], [8.455, 8.161, 13.423], [6.771, 4.192, 18.234], [1.413, 5.926, 18.037], [3.428, 2.105, 20.722], [6.47, 5.988, 20.608], [1.908, 9.69, 16.901], [2.038, 6.231, 16.292], [9.892, 0.907, 13.541], [10.094, 5.684, 15.386], [1.924, 4.899, 13.887], [6.856, 7.7, 15.562], [8.69, 2.975, 19.647], [7.091, 8.755, 14.346], [7.954, 7.146, 20.947], [8.706, 7.022, 17.436], [1.1, 5.038, 15.486], [5.473, 4.626, 19.7], [0.765, 7.526, 18.276], [8.613, 3.27, 13.307], [0.339, 3.064, 14.909], [7.673, 5.454, 19.317], [10.125, 2.56, 13.439]]}, "structure_after_r2SCAN": {"cell_angstrom": [10.5, 10.5, 31.0], "elements": "O O O Si O O Si O O Si Si Si O O Si Si O Si O Si O Si Si Si O O Si O Si O O O Si Si O O Si O O Si O O Si O O O O O O O O O O Si O Si Si O O Si O O O O O O O O Si O O O O O O O Hf Hf Hf Hf Hf Hf O Hf O Hf O O O O Hf O Hf O O O Hf O O Hf O O O O O O Hf Hf O O O O Hf Hf O O O O O O O O O O Hf O O O O O Hf Hf Hf Hf O Hf O Hf O O O O O Hf O O O Tc O O O V O V V O V O O O O O O O V O O V O O O O O Tc", "tags": "100100001000001110111101111100100010100001000010111100110001100001110101211222212111111212221122221122111111212121212111212221212211222212121221111111111111111111111111111111", "positions_angstrom": [[1.598, 10.127, 13.032], [1.394, 6.51, 7.643], [8.62, 4.161, 5.386], [0.439, 6.728, 11.219], [8.257, 10.079, 8.926], [5.277, 7.773, 5.858], [3.845, 8.242, 6.426], [9.301, 0.424, 6.824], [4.91, 8.34, 10.372], [4.896, 7.31, 9.136], [1.675, 0.043, 9.012], [8.517, 4.153, 8.514], [9.757, 8.275, 7.557], [2.667, 0.768, 7.975], [8.302, 10.468, 10.555], [6.886, 2.558, 11.242], [5.633, 2.041, 12.141], [6.628, 7.547, 6.712], [5.282, 5.86, 9.974], [3.143, 0.111, 13.064], [4.036, 2.12, 10.135], [8.316, 6.681, 12.805], [4.367, 3.67, 6.429], [5.514, 9.16, 11.637], [9.755, 9.967, 11.167], [9.748, 6.228, 12.172], [6.765, 5.475, 10.638], [1.049, 8.13, 11.707], [2.022, 5.938, 6.261], [6.277, 7.185, 8.279], [6.916, 9.822, 11.136], [3.202, 4.806, 6.294], [3.911, 0.792, 6.964], [8.727, 9.536, 7.475], [6.545, 2.549, 9.646], [3.847, 7.892, 8.03], [0.815, 9.714, 11.647], [3.892, 2.138, 6.006], [4.679, 3.568, 8.018], [0.535, 7.675, 8.364], [0.061, 2.708, 6.555], [6.78, 4.144, 11.589], [7.195, 4.681, 6.056], [7.486, 8.92, 6.644], [1.434, 8.998, 8.608], [0.747, 5.16, 5.544], [9.562, 9.889, 16.58], [3.81, 9.864, 6.183], [10.465, 6.988, 9.704], [8.16, 1.52, 11.181], [5.827, 8.562, 13.125], [3.138, 1.694, 12.776], [7.202, 4.192, 7.594], [10.064, 4.243, 6.206], [7.244, 6.72, 11.558], [2.068, 4.484, 12.31], [5.148, 2.332, 8.947], [7.341, 6.294, 5.995], [0.371, 0.977, 8.81], [4.105, 2.461, 11.73], [1.824, 10.494, 10.608], [2.702, 7.331, 5.671], [9.688, 4.899, 7.657], [8.979, 2.593, 8.631], [5.714, 4.137, 5.578], [1.633, 5.637, 11.27], [3.544, 3.977, 11.889], [8.095, 5.086, 9.742], [9.943, 1.676, 7.679], [6.252, 2.748, 18.191], [5.21, 1.019, 7.96], [4.205, 10.054, 11.994], [9.999, 1.192, 25.509], [4.572, 8.9, 16.906], [10.108, 9.754, 21.943], [1.25, 3.585, 23.493], [3.002, 5.002, 23.975], [1.249, 2.339, 25.081], [8.255, 7.584, 25.084], [8.051, 5.94, 16.064], [6.502, 5.003, 23.974], [8.744, 2.697, 21.504], [5.014, 10.38, 19.741], [0.248, 9.8, 18.268], [3.106, 7.795, 21.26], [9.3, 6.999, 19.266], [2.587, 5.845, 19.014], [8.261, 8.833, 23.502], [1.11, 4.289, 16.944], [1.251, 6.112, 23.694], [10.002, 10.248, 23.987], [1.253, 8.834, 23.501], [1.594, 1.477, 20.463], [7.398, 10.501, 14.873], [10.005, 8.88, 25.464], [3.001, 8.882, 25.457], [8.251, 2.337, 25.079], [2.999, 3.635, 25.45], [6.445, 9.839, 21.916], [6.45, 1.185, 19.614], [10.0, 3.633, 25.455], [4.75, 0.864, 23.691], [5.475, 7.482, 20.368], [3.707, 10.3, 14.573], [6.364, 5.224, 21.887], [6.382, 2.553, 21.125], [4.551, 9.186, 21.302], [8.319, 9.341, 21.316], [4.753, 6.116, 23.686], [7.809, 5.815, 14.024], [6.498, 3.633, 25.445], [10.509, 5.346, 18.845], [2.999, 10.25, 23.984], [1.401, 8.664, 21.432], [3.006, 6.439, 25.503], [8.157, 0.745, 20.549], [8.253, 0.86, 23.695], [2.983, 4.845, 21.783], [2.88, 10.311, 21.866], [9.921, 4.532, 21.774], [3.0, 1.194, 25.506], [7.3, 0.287, 17.814], [1.248, 0.862, 23.696], [4.748, 3.59, 23.491], [6.5, 10.251, 23.983], [10.487, 1.831, 21.53], [6.502, 6.44, 25.502], [0.397, 6.991, 20.789], [8.256, 3.585, 23.493], [8.253, 6.113, 23.691], [10.102, 3.198, 18.241], [4.658, 3.684, 21.284], [4.749, 2.34, 25.075], [4.754, 7.586, 25.081], [10.001, 6.438, 25.507], [10.002, 5.0, 23.979], [1.498, 9.953, 19.826], [1.252, 7.585, 25.086], [0.424, 1.311, 18.542], [6.504, 8.882, 25.455], [9.297, 9.052, 19.408], [4.752, 8.838, 23.499], [6.498, 1.193, 25.504], [1.144, 5.041, 20.916], [4.134, 1.069, 17.097], [6.229, 5.254, 16.886], [9.052, 1.954, 16.639], [3.605, 10.153, 16.394], [0.899, 3.277, 12.123], [8.478, 4.322, 17.22], [1.138, 3.388, 19.729], [8.282, 0.486, 16.479], [8.488, 8.252, 13.339], [6.814, 4.34, 18.179], [1.423, 6.122, 17.953], [3.45, 2.326, 20.645], [6.494, 6.194, 20.493], [1.972, 9.872, 16.842], [2.015, 6.441, 16.185], [9.954, 0.987, 13.379], [10.116, 5.696, 15.248], [2.018, 4.946, 13.844], [6.928, 7.881, 15.527], [8.683, 3.171, 19.569], [7.145, 8.888, 14.284], [7.979, 7.345, 20.849], [8.803, 7.159, 17.324], [1.16, 5.158, 15.437], [5.525, 4.804, 19.598], [0.814, 7.726, 18.193], [8.746, 3.396, 13.293], [0.489, 3.03, 14.867], [7.703, 5.648, 19.219], [10.232, 2.634, 13.4]]}, "run_times": ["melt and quench of 2 cells with the learned potential PET-MAD, 64 runs (174 atoms): 2,580 to 5,944 s each on 4 vCPUs (AMD EPYC, Intel Xeon).", "r²SCAN relaxation, 127 runs (174 atoms): 127 to 1,290 s each on 16 vCPUs (AMD EPYC, Intel Xeon).", "HSE06 single point, 4 runs (174 atoms): 1,443 to 2,003 s each on 16 vCPUs (Intel Xeon)."]}